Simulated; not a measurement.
{"formula": "Au3NbTe2Se2", "space_group": "Cmm2", "property": "effective masses", "method": {"name": "r²SCAN+rVV10 without spin–orbit coupling or phonons, as the bare bands' conductivity masses, averaged over each edge's carriers at 300 K", "program": "The DFT code and BoltzTraP2 26.3.1", "known_error": "In our tests against HSE06 with spin–orbit coupling, r²SCAN's mean masses were 8% off for the electrons of 12 semiconductors and 13% off for the holes of nine, which were mostly too light."}, "notes": ["A carrier's mass is the harmonic mean over directions.", "The distance to the next band is the least at one k-point, among the states within 0.1 eV of the edge.", "A density-of-states mass gives the effective density of states at 300 K, and can lie under the conductivity mass where a band isn't parabolic.", "Spin–orbit coupling on its heavy atoms can change the masses markedly.", "Coordinates of k are in the reciprocal axes of the conventional cell.", "The remaining notes are on the crystal's structure and ground state.", "Without spin–orbit coupling, a narrow gap in r²SCAN+rVV10 of a compound of Sb, Te, Hg or Tl can be too wide as well as too narrow."], "values": {"electron_mass_mₑ": 0.62, "electron_masses_by_direction_mₑ": {"along a": 0.5, "along c": 0.59, "along b": 0.88}, "electron_density_of_states_mass_mₑ": 0.52, "effective_density_of_conduction_states_at_300_K_per_cm3": 9.3e+18, "conduction_bottom_at": "Γ", "distance_to_the_next_conduction_band_eV": 0.46, "hole_mass_mₑ": 0.39, "hole_masses_by_direction_mₑ": {"along a": 0.26, "along c": 0.44, "along b": 0.66}, "hole_density_of_states_mass_mₑ": 0.42, "effective_density_of_valence_states_at_300_K_per_cm3": 6.9e+18, "valence_top_at": "zone-boundary point k = (0, 1, 0.5)", "distance_to_the_next_valence_band_eV": 0.0}, "structure": {"cell": {"a": 8.468, "b": 8.817, "c": 6.085}, "sites": [["Au", "2a", 0, 0, 0], ["Au", "4c", 0.25, 0.25, 0.4862], ["Nb", "2a", 0, 0, 0.495], ["Te", "4d", 0.2668, 0, 0.2345], ["Se", "4e", 0, 0.2304, 0.7309]], "relaxed_in": "r²SCAN+rVV10", "starting_structure": "a calculated one from the Open Quantum Materials Database"}, "ground_state": {"method": "r²SCAN+rVV10", "program": "dft", "energy_above_hull_meV_per_atom": 129, "magnetic_order": "none"}, "run_times": {"this_property": ["r²SCAN+rVV10 single point with band energies (8 atoms, 36 k-points, bands at 48 k-points): 20 s on 4 vCPUs (AMD EPYC).", "r²SCAN+rVV10 single point with band energies, 5 runs (8 atoms, 36 k-points): from 15 s (bands at 256 k-points) to 23 s (bands at 320 k-points) on 16 vCPUs (AMD EPYC), summing to 98 s.", "BoltzTraP2, band interpolation and Boltzmann transport (8 atoms, 5 bands, 662 irreducible k-points): 16 s on 4 vCPUs (AMD EPYC).", "Together these used 29 vCPU-minutes."]}}